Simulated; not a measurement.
{"formula": "CuCNH2S2", "space_group": "P2_12_12_1", "property": "large polarons", "method": {"name": "r²SCAN, by Fröhlich's model and Feynman's solution of it, from the band masses, the Born charges and the vibrations at Γ", "program": "dft", "known_error": "In our tests on six simple semiconductors and halides, the electrons' coupling lay within 20% of the value that follows from measurements in five (listed by Devreese, arXiv:cond-mat/0004497) and was half of it in CuCl (whose measured phonon we took from memory), and holes, edges of d or f bands and compounds of Pb, Bi or Po weren't tested."}, "notes": ["Masses are in electron masses, at the polar phonons' energy from each band edge, and α is the Fröhlich coupling. The model leaves out short-range forces, which can trap a carrier whatever its α.", "Here k is in the reciprocal vectors of the cell that is given.", "The remaining notes are on the crystal's structure and ground state.", "r²SCAN puts Cu's and Ag's filled d levels too high, so such a compound's gap is typically 0.6 to 1.1 eV too narrow, and can close."], "structure": {"cell": {"a": 5.922, "b": 6.651, "c": 9.5}, "sites": [["Cu", "4a", 0.0876, 0.2397, 0.1295], ["C", "4a", 0.0841, 0.0665, 0.7953], ["N", "4a", 0.0013, 0.0905, 0.6674], ["H", "4a", 0.0951, 0.0618, 0.5801], ["H", "4a", 0.1578, 0.6436, 0.846], ["S", "4a", 0.0889, 0.6066, 0.5619], ["S", "4a", 0.14, 0.0183, 0.3152]], "relaxed_in": "r²SCAN", "starting_structure": "a calculated one from the Materials Project"}, "values": {"electron_frohlich_coupling": 1.1, "electron_polaron_binding_meV": 54, "electron_polaron_mass_m_e": 2.0, "hole_frohlich_coupling": null, "hole_polaron_binding_meV": null, "hole_polaron_mass_m_e": null, "mean_longitudinal_polar_phonon_meV": 49}, "ground_state": {"method": "r²SCAN", "program": "dft", "energy_above_hull_meV_per_atom": 93, "magnetic_order": "none"}, "notes_on_the_results": {"notes": ["ε∞ is 5.32 and ε₀ is 6.68, and 1/ε∞ − 1/ε₀, as a mean over directions, is 0.0401. The longitudinal polar modes that screen most lie between 15 and 151 meV. One mean stands for them only roughly.", "Electrons, at a point near k = (0.31, 0, 0.01): the conductivity mass is 1.6, and α uses ⟨√m⟩² = 1.9. Summed over the polar modes, α is 1.10, and with a mean phonon of 48 meV the length √(ħ/2mω) is 6.5 Å. The polaron is bound by 53.6 meV, and its mass is 2.0. By direction and band, the masses run from about 0.82 to 4.4 or more, so one mass stands for them only roughly.", "Holes, at Γ: the conductivity mass is 1.6, and α uses ⟨√m⟩² = 1.7. Summed over the polar modes, α is 1.03, and with a mean phonon of 48 meV the length √(ħ/2mω) is 6.8 Å. The polaron is bound by 50.6 meV, and its mass is 1.9. By direction and band, the masses run from about 0.80 to 3.2 or more, so one mass stands for them only roughly. None of these numbers for the holes counts as a value, since in r²SCAN another valley at a point near k = (0.4, 0.12, 0), or a flat stretch of the band, lies within 0.05 eV of their edge, and the model leaves that out."]}, "run_times": {"this_property": ["r²SCAN DFPT Γ-point phonons, permittivity and Born charges with their ground state (28 atoms, 36 k-points, further k-points of its own for the field's response): 2.1 min on 16 vCPUs (Intel Xeon).", "r²SCAN single point with band energies, 4 runs (28 atoms, 24 k-points): from 10 s (bands at 20 k-points) to 48 s (bands at 197 k-points) on 16 vCPUs (Intel Xeon), summing to 97 s.", "r²SCAN single point with band energies, 2 runs (28 atoms, 24 k-points): 20 s (bands at 1 k-point) and 24 s (bands at 4 k-points) on 4 vCPUs (Intel Xeon).", "Together these used 62 vCPU-minutes."]}}